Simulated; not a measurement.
{"formula": "K6PbO5", "space_group": "I4mm", "property": "effective masses", "method": {"name": "r²SCAN without spin–orbit coupling or phonons, as the bare bands' conductivity masses, averaged over each edge's carriers at 300 K", "program": "The DFT code and BoltzTraP2 26.3.1", "known_error": "We have no test on bands as narrow as its holes', whose masses depend strongly on the functional, and whose real carriers often hop as small polarons, while in our tests the electrons' masses of 12 semiconductors were 8% off HSE06's."}, "notes": ["A carrier's mass is the harmonic mean over directions.", "The distance to the next band is the least at one k-point, among the states within 0.1 eV of the edge.", "Coordinates of k are in the reciprocal axes of the conventional cell.", "The remaining notes are on the crystal's structure and ground state.", "The gap in r²SCAN is typically 20 to 30% too narrow, by our tests."], "caution": "Some of these results are doubtful; see the notes after them.", "structure": {"cell": {"a": 8.473, "c": 6.233}, "sites": [["K", "4b", 0, 0.5, 0], ["K", "8c", 0.1975, 0.1975, 0.122], ["Pb", "2a", 0, 0, 0.679], ["O", "2a", 0, 0, 0.3393], ["O", "8d", 0.2542, 0, 0.7685]], "relaxed_in": "r²SCAN", "starting_structure": "a calculated one from the Open Quantum Materials Database"}, "values": {"electron_mass_mₑ": 0.56, "electron_masses_by_direction_mₑ": {"in the ab plane": 0.56, "along c": 0.57}, "electron_density_of_states_mass_mₑ": 0.55, "effective_density_of_conduction_states_at_300_K_per_cm3": 1e+19, "conduction_bottom_at": "Γ", "distance_to_the_next_conduction_band_eV": 2.57, "hole_mass_mₑ": 11, "hole_masses_by_direction_mₑ": {"in the ab plane": 8.4, "along c": 23}, "hole_density_of_states_mass_mₑ": 11, "effective_density_of_valence_states_at_300_K_per_cm3": 8.9e+20, "valence_top_at": "zone-boundary point k = (0.5, 0.5, 0)", "distance_to_the_next_valence_band_eV": 0.03}, "ground_state": {"method": "r²SCAN", "program": "dft", "energy_above_hull_meV_per_atom": 38, "magnetic_order": "none"}, "notes_on_the_results": {"notes": ["HSE06 puts the valence top at Γ, so the holes' masses may differ from these.", "The remaining notes are on the crystal's structure and ground state.", "Another structure of this formula, one built by analogy with a form of Na₆PbO₅, in space group Cmcm, lies 8 meV per atom below the crystal."]}, "run_times": {"this_property": ["r²SCAN single point with band energies, 2 runs (12 atoms, 45 k-points): 11 s (bands at 36 k-points) and 23 s (bands at 62 k-points) on 4 vCPUs (Intel Xeon).", "r²SCAN single point with band energies, 3 runs (12 atoms, 45 k-points): from 10 s (bands at 115 k-points) to 20 s (bands at 320 k-points) on 16 vCPUs (Intel Xeon), summing to 46 s.", "BoltzTraP2, band interpolation and Boltzmann transport (12 atoms, 7 bands, 173 irreducible k-points): 4 s on 4 vCPUs (Intel Xeon).", "Together these used 15 vCPU-minutes."]}}